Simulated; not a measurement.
{"property": "energy of a planar fault", "host": "FeAl", "host_structure": "B2", "fault": "antiphase boundary on (1 1 2), with a shift of 1/2[1 1 -1]", "series": ["The antiphase boundary on (1 1 2), with a shift of 1/2[1 1 -1] in B2 crystals", "Planar faults in B2 FeAl"], "definition": "The energy is the excess over the perfect crystal, for each unit of the fault's area.", "method": "r²SCAN, with plane waves and PAW, in a periodic cell of 42 atoms with no vacuum, and one fault in its 24 Å. The learned potential PET-MAD relaxed 4 shaken starts, and 4 in cells doubled in the plane. r²SCAN relaxed the ideal structure, the potential's lowest and a shake of the best, with the atoms and the cell's third vector free. No atom was added or removed. The plane waves faded out smoothly about a cutoff of 510 eV, with Gaussian smearing of 0.2 eV, and energies are taken to zero width. It was relaxed on 10×8×2 (generalised) k-points, and its energy is on 20×17×4 (generalised). r²SCAN gives the perfect crystal a moment of up to 0.81 μB an atom, though it isn't a magnet, so every run was without spin. PBEsol, RPBE and LDA repeated it as single points on r²SCAN's structures, at 390, 390 and 390 eV. The structures were scaled by 0.999 for PBEsol, 1.017 for RPBE and 0.989 for LDA, which brings the pure host to that functional's own volume. There is no spin–orbit coupling, and no vibration or temperature. Neighbours are listed out to 3.00 Å, or to 1.22 times the nearest one's distance if that is more.", "known_errors": "This method missed its check against measurements. On 15 faults in eight ordered metals the median error was 41% (57 mJ/m²), 13 were too high, seven of them twofold or more, and only 52 of 75 pairs were in the right order. Cells half as long again moved 14 faults' energies by 1.2 mJ/m² (0.5%) on average, and at most by 9 (2.5%). A search with about three times the starts changed none of 19 boundaries drawn at random. A metal's expansion is an estimate, corrected by the finer mesh's stress and a guessed stiffness, and can differ by 0.05 Å from its relaxed structure's.", "fault_energy_mJ_per_m2": {"r2SCAN": 412, "PBEsol": 532, "RPBE": 490, "LDA": 581}, "agreement": "The methods agree on the sign. They span 169, or 34% of their mean size.", "at_the_fault_r2SCAN": {"energy_for_each_cell_of_the_plane_meV": 509.0, "area_of_that_cell_ang2": 19.81, "on_the_coarser_mesh_mJ_per_m2": 411, "expansion_along_the_normal_ang": 0.09, "nearest_inequivalent_atoms": [{"element": "Al", "height_ang": -2.86, "neighbours_ang": "1 Fe at 2.452, 3 Fe at 2.458, 1 Fe at 2.466, 2 Fe at 2.504, 1 Fe at 2.589, 1 Al at 2.769, 1 Al at 2.817, 2 Al at 2.822, 2 Al at 2.833", "bader_charge_e": 2.03}, {"element": "Fe", "height_ang": -2.83, "neighbours_ang": "1 Al at 2.373, 2 Al at 2.417, 3 Al at 2.461, 2 Al at 2.467, 1 Fe at 2.853, 2 Fe at 2.864, 2 Fe at 2.908, 1 Fe at 2.933", "bader_charge_e": -2.34}, {"element": "Al", "height_ang": -1.76, "neighbours_ang": "1 Fe at 2.412, 2 Fe at 2.417, 1 Fe at 2.426, 1 Fe at 2.512, 2 Fe at 2.567, 1 Al at 2.724, 1 Al at 2.762, 2 Al at 2.822, 2 Al at 2.851, 1 Fe at 2.858", "bader_charge_e": 1.92}, {"element": "Fe", "height_ang": -1.59, "neighbours_ang": "1 Fe at 2.356, 2 Al at 2.387, 1 Al at 2.426, 2 Al at 2.504, 1 Al at 2.512, 1 Al at 2.558, 2 Fe at 2.819, 3 Fe at 2.907, 1 Al at 2.930", "bader_charge_e": -2.04}, {"element": "Al", "height_ang": -0.62, "neighbours_ang": "1 Fe at 2.373, 2 Fe at 2.387, 1 Fe at 2.436, 1 Fe at 2.507, 2 Al at 2.606, 1 Al at 2.724, 1 Al at 2.769, 2 Al at 2.851, 2 Fe at 2.895, 1 Fe at 2.930", "bader_charge_e": 1.77}, {"element": "Fe", "height_ang": -0.41, "neighbours_ang": "1 Fe at 2.356, 2 Fe at 2.375, 1 Al at 2.436, 1 Al at 2.507, 2 Al at 2.567, 1 Al at 2.589, 2 Fe at 2.819, 1 Al at 2.858, 2 Al at 2.895, 1 Fe at 2.933", "bader_charge_e": -1.2}, {"element": "Fe", "height_ang": 0.62, "neighbours_ang": "1 Fe at 2.356, 2 Fe at 2.375, 1 Al at 2.436, 1 Al at 2.507, 2 Al at 2.567, 1 Al at 2.589, 2 Fe at 2.819, 1 Al at 2.858, 2 Al at 2.895, 1 Fe at 2.933", "bader_charge_e": -1.2}, {"element": "Al", "height_ang": 0.83, "neighbours_ang": "1 Fe at 2.373, 2 Fe at 2.387, 1 Fe at 2.436, 1 Fe at 2.507, 2 Al at 2.606, 1 Al at 2.724, 1 Al at 2.769, 2 Al at 2.851, 2 Fe at 2.895, 1 Fe at 2.930", "bader_charge_e": 1.77}, {"element": "Fe", "height_ang": 1.8, "neighbours_ang": "1 Fe at 2.356, 2 Al at 2.387, 1 Al at 2.426, 2 Al at 2.504, 1 Al at 2.512, 1 Al at 2.558, 2 Fe at 2.819, 3 Fe at 2.907, 1 Al at 2.930", "bader_charge_e": -2.05}, {"element": "Al", "height_ang": 1.97, "neighbours_ang": "1 Fe at 2.412, 2 Fe at 2.417, 1 Fe at 2.426, 1 Fe at 2.512, 2 Fe at 2.567, 1 Al at 2.724, 1 Al at 2.762, 2 Al at 2.822, 2 Al at 2.851, 1 Fe at 2.858", "bader_charge_e": 1.92}]}, "starts_on_the_coarser_mesh_r2SCAN": [{"start": "the ideal structure", "atoms": 42, "energy_mJ_per_m2": 411, "sideways_move_from_the_ideal_ang": 0.07, "ended": "as the one given"}, {"start": "the potential's lowest", "atoms": 42, "energy_mJ_per_m2": 411, "sideways_move_from_the_ideal_ang": 0.07}, {"start": "a shake of the best", "atoms": 42, "energy_mJ_per_m2": 411, "sideways_move_from_the_ideal_ang": 0.08}], "perfect_crystal_r2SCAN": {"space_group": "Pm-3m (221)", "unstrained_cell_to_which_the_indices_refer": {"a_ang": 2.844, "b_ang": 2.844, "c_ang": 2.844, "alpha": 90.0, "beta": 90.0, "gamma": 90.0}, "bulk_modulus_at_fixed_shape_and_sites_GPa": 196, "atoms": [{"element": "Fe", "neighbours_ang": "8 Al at 2.463, 6 Fe at 2.844", "bader_charge_e": -2.01}, {"element": "Al", "neighbours_ang": "8 Fe at 2.463, 6 Al at 2.844", "bader_charge_e": 2.01}]}, "structure_r2SCAN": {"space_group": "C2/m (12)", "cell_ang": [[4.022, 0.0, 0.0], [0.0, 4.925, 0.0], [-2.011, -2.529, 24.475]], "atoms_ang": ["Fe 2.011 3.318 0.531", "Al 2.011 0.856 0.529", "Fe 0.000 1.675 1.691", "Al 0.000 4.138 1.691", "Fe 2.011 0.034 2.850", "Al 2.011 2.497 2.853", "Fe 0.000 3.316 4.015", "Al 0.000 0.854 4.012", "Fe 2.011 1.682 5.178", "Al 2.011 4.145 5.169", "Fe 0.000 0.040 6.332", "Al 0.000 2.498 6.344", "Fe 2.011 3.327 7.476", "Al 2.011 0.853 7.510", "Fe 0.000 1.674 8.671", "Al 0.000 -0.792 8.638", "Fe 2.011 -0.020 9.915", "Al 2.011 2.486 9.737", "Fe 0.000 3.322 11.096", "Al 0.000 0.824 10.886", "Fe 2.011 -0.857 12.117", "Al 2.011 1.642 12.328", "Fe 0.000 2.485 13.299", "Al 0.000 -0.020 13.476", "Fe 2.011 0.792 14.543", "Al 2.011 3.258 14.576", "Fe 0.000 -0.861 15.738", "Al 0.000 1.613 15.704", "Fe 2.011 2.426 16.882", "Al 2.011 -0.032 16.870", "Fe 0.000 0.784 18.036", "Al 0.000 -1.679 18.045", "Fe 2.011 -0.850 19.199", "Al 2.011 1.612 19.202", "Fe 0.000 2.432 20.364", "Al 0.000 -0.031 20.361", "Fe 2.011 0.791 21.523", "Al 2.011 -1.672 21.522", "Fe 0.000 -0.852 22.683", "Al 0.000 1.610 22.685", "Fe 2.011 2.431 23.845", "Al 2.011 -0.032 23.845"]}, "run_times": ["r²SCAN relaxation of the perfect crystal, in the DFT code (2 atoms): 19 s on 8 vCPUs (AMD EPYC).", "a search of a boundary's structures on the learned potential PET-MAD (42 atoms): 47 s on 16 vCPUs (AMD EPYC).", "r²SCAN relaxation of a fault, with single points of it and of the perfect crystal, in the DFT code (42 atoms): 642 s on 16 vCPUs (AMD EPYC).", "PBEsol search for the perfect crystal's volume, in the DFT code (2 atoms): 4 s on 8 vCPUs (AMD EPYC).", "PBEsol single points on r²SCAN's structures, in the DFT code (42 atoms): 108 s on 16 vCPUs (AMD EPYC).", "RPBE search for the perfect crystal's volume, in the DFT code (2 atoms): 6 s on 8 vCPUs (AMD EPYC).", "RPBE single points on r²SCAN's structures, in the DFT code (42 atoms): 111 s on 16 vCPUs (AMD EPYC).", "LDA search for the perfect crystal's volume, in the DFT code (2 atoms): 4 s on 8 vCPUs (AMD EPYC).", "LDA single points on r²SCAN's structures, in the DFT code (42 atoms): 106 s on 16 vCPUs (AMD EPYC)."]}